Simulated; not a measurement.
{"formula": "Ba2Cu4SnGe3", "space_group": "P-4m2", "property": "plasma frequency and Fermi velocity", "method": {"name": "r²SCAN", "program": "The DFT code and BoltzTraP2 26.3.1", "known_error": "In our tests on 28 metals, its plasma frequencies missed the measured ones by 13% in the median and were mostly too high, most of all in the magnets Fe and FeSn, at 1.7 and 2.6 times the measured."}, "notes": ["BoltzTraP2 interpolated the bands from 252 irreducible k-points. The sums over the Fermi surface are at 300 K, without spin–orbit coupling. The plasma frequency is Drude's, unscreened. All electrons are taken to have one mean free path λ, which isn't calculated. Correlations that make electrons heavier are left out."], "values": {"plasma_frequency_eV": 4.78, "rms_fermi_velocity_1e5_m_per_s": 6.4, "resistivity_times_mean_free_path_1e-16_ohm_m2": 14.2, "lowest_plasma_frequency_eV": 3.61, "highest_plasma_frequency_eV": 5.27, "resistivity_times_mean_free_path_along_best_axis_1e-16_ohm_m2": 11.7, "resistivity_times_mean_free_path_along_worst_axis_1e-16_ohm_m2": 24.7}, "structure": {"cell": {"a": 4.42, "c": 10.632}, "sites": [["Ba", "2g", 0, 0.5, 0.2384], ["Cu", "1a", 0, 0, 0], ["Cu", "1b", 0.5, 0.5, 0], ["Cu", "2g", 0, 0.5, 0.6375], ["Sn", "1c", 0.5, 0.5, 0.5], ["Ge", "1d", 0, 0, 0.5], ["Ge", "2g", 0, 0.5, 0.8847]], "relaxed_in": "r²SCAN", "starting_structure": "a calculated one from the Alexandria database"}, "ground_state": {"method": "r²SCAN", "program": "dft", "energy_above_hull_meV_per_atom": 83, "magnetic_order": "none"}, "notes_on_the_results": {"notes": ["The plasma frequency is 5.27 eV in the ab plane and 3.61 along c, with a root mean square of 4.78. On their own k-mesh, these sums have 0.44 states per eV and atom at the Fermi level.", "The resistivity times λ is 11.7 × 10⁻¹⁶ Ω m² in the ab plane and 24.7 along c, with a harmonic mean of 14.2."]}, "run_times": {"this_property": ["r²SCAN single point with band energies (10 atoms, 256 k-points, bands at 50 k-points): 33 s on 4 vCPUs (AMD EPYC).", "r²SCAN single point with band energies, 4 runs (10 atoms, 256 k-points): from 13 s (bands at 105 k-points) to 49 s (bands at 320 k-points) on 16 vCPUs (AMD EPYC), summing to 2.2 min.", "BoltzTraP2, band interpolation and Boltzmann transport, 3 runs (10 atoms, 5 bands): from 3 s (50 irreducible k-points) to 6 s (252 irreducible k-points) on 4 vCPUs (AMD EPYC), summing to 12 s.", "Together these used 38 vCPU-minutes."]}}